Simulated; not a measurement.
{"formula": "LiInMo3O8", "space_group": "P3m1", "property": "point defect", "of": {"defect": "Mg on In's site"}, "method": {"name": "HSE06 supercell at one k-point, with the atoms held where r²SCAN left them after a search in PBEsol, and corrected for its size", "program": "VASP 6.6.1, with our DFT code for the band gap and the permittivities, and pydefect 0.10.1 for the correction", "known_error": "Only two deep acceptors' levels were checked, which were 0.06 and 0.13 eV deeper than measured; it binds localised holes less deeply than our study in r²SCAN, by up to 2 eV in the widest gaps."}, "notes": ["Charges from +1 to −1 were calculated, in a supercell of 78 atoms whose images lie 9.9 Å apart. There, at one mean-value k-point, away from Γ, VASP relaxed eight defect structures with PBEsol, and then, with r²SCAN, the best at each charge that the defect held. A relaxation stops, often at its first step in the second functional, once it is predicted to gain under 4 meV more in the first or 8 meV in the second, and that gain is counted. One that runs out of steps may have up to 50 meV left. The size correction (after Kumagai and Oba) uses a static permittivity of 8.5 to 16.1 by axis.", "Only the nearest neighbours are listed, so longer bonds may be left out.", "In such a compound of Mo, HSE06's gap may be too wide as well as too narrow, and the levels' depths err with it.", "The remaining notes are on the crystal's structure and ground state.", "The gap in r²SCAN is typically 20 to 30% too narrow, by our tests."], "structure": {"cell": {"a": 5.737, "c": 5.02}, "sites": [["Li", "1a", 0, 0, 0], ["In", "1b", "1/3", "2/3", 0.0331], ["Mo", "3d", 0.813, 0.187, 0.555], ["O", "1a", 0, 0, 0.3604], ["O", "1c", "2/3", "1/3", 0.8352], ["O", "3d", 0.1587, 0.8413, 0.7795], ["O", "3d", 0.5007, 0.4993, 0.3174]], "relaxed_in": "r²SCAN", "starting_structure": "a calculated one from the Materials Project"}, "values": {"host_band_gap_eV": 2.68, "stable_charges": [0, -1], "further_charges_may_be_stable": true, "transition_levels": [{"charges": "0/-1", "above_valence_band_eV": 0.72, "below_conduction_band_eV": 1.96}]}, "ground_state": {"method": "r²SCAN", "program": "our DFT code", "energy_above_hull_meV_per_atom": 0, "magnetic_order": "none"}, "notes_on_the_results": {"notes": ["VASP then ran HSE06 on two of the defect's structures and on the perfect cell, with the atoms held. Those are the states that were stable in r²SCAN or might become so, and the hybrid hasn't tested any other charge. The valence-band top is the perfect cell's highest level, moved by r²SCAN's step from its k-point to the true top, and the gap of 2.7 eV is HSE06's by our DFT code.", "As the Fermi level rises through the gap, the defect's charge goes from 0 to −1. (0/−1) lies 0.72 eV above the valence-band top and 1.96 eV below the conduction-band bottom. No positive state was found to be stable in the gap (but no starting structure put a second hole into the first one's distortion).", "Counting from the valence-band top, the study from r²SCAN's energies, in the same gap, has (0/−1) at 0.72 eV. That study's energy at a charge of 0 isn't plain r²SCAN's, whose self-interaction tends to spread a carrier. The trapped hole's energy is taken from its orbital, as calculated in the same structure without that carrier.", "At a charge of −1, it has 6 O at 2.13 to 2.17 Å, where In had 6 O at 2.15 to 2.19 Å. At a charge of 0, with one unpaired electron and 80% of the atoms' spin on two Mo, it has 6 O at 2.13 to 2.18 Å, where In had 6 O at 2.15 to 2.19 Å.", "With self-interaction taken out, the study in r²SCAN traps a hole 0.72 eV from the valence-band top, at a charge of 0. Methods can differ by half an eV or more on such a carrier, even on one structure."]}, "run_times": {"this_property": ["Our DFT code, r²SCAN single point (13 atoms, 80 k-points): 7 s on 4 vCPUs (Intel Xeon).", "Our DFT code, HSE06 single point with band energies (13 atoms, 80 k-points, bands at 2 k-points): 38 s on 16 vCPUs (Intel Xeon).", "Our DFT code, r²SCAN single point with band energies (13 atoms, 150 k-points, bands at 4 k-points): 11 s on 4 vCPUs (Intel Xeon).", "Our DFT code, r²SCAN DFPT Γ-point phonons, permittivity and Born charges with their ground state (13 atoms, 150 k-points, further k-points of its own for the field's response): 49 s on 16 vCPUs (Intel Xeon).", "pydefect, finite-size charge corrections, 15 runs: 2 to 3 s each on 4 vCPUs (AMD EPYC), summing to 39 s.", "Its runs, timed or not, include those on the perfect crystal, and the semilocal search for the defect's structures."]}}